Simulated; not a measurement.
{"formula": "Hf2MnRu", "space_group": "P4/mmm", "property": "magnetocrystalline anisotropy and orbital moments", "method": {"name": "r²SCAN with spin–orbit coupling, in the projected form, by second variation, summed by tetrahedra", "program": "dft", "known_error": "On 20 ferromagnetic metals in our tests, given their measured structures and orders, it had the measured easy direction for 16 and the anisotropy constant within a factor of two for 10, but another order can reverse its sign. r²SCAN has no unique form for spins that can tilt. On 60 random magnets with small cells, in the DFT code but with smearing, older PAW data and coarser k-meshes, the spin–orbit part in its multicollinear form, which we trust less, differed from the projected form's by a median of 21%, and had the other sign for 6. In the projected form, second variation came within 10% of self-consistent runs for 56 of the 58 of those that had both."}, "notes": ["With so heavy an element, second variation can be a third off a self-consistent result.", "The anisotropy is for 0 K, and includes the dipolar energy. We haven't tested the orbital moments against measurements.", "The remaining notes are on the crystal's structure and ground state.", "r²SCAN can give a metal moments that are too large, or that the real one lacks, and can choose the wrong order."], "caution": "The crystal's structure or ground state is in some doubt; see the notes after the results.", "values": {"anisotropy_constant_MJ_per_m3": 2.35, "anisotropy_energy_meV_per_magnetic_atom": 0.99, "easy_axis": "c", "direction_is_clear_of_the_k_point_error": true, "orbital_moments_μB": {"spins along c": {"Mn": -0.031}, "spins along a": {"Mn": -0.049}}}, "structure": {"cell": {"a": 4.601, "c": 3.189}, "sites": [["Hf", "2e", 0, 0.5, 0.5], ["Mn", "1a", 0, 0, 0], ["Ru", "1c", 0.5, 0.5, 0]], "relaxed_in": "r²SCAN", "starting_structure": "a calculated one from the Alexandria database"}, "ground_state": {"method": "r²SCAN", "program": "dft", "energy_above_hull_meV_per_atom": 85, "magnetic_order": "antiferromagnetic"}, "notes_on_the_results": {"notes": ["In the calculated order, spins are parallel out to 3.19 Å, and opposed in all of the Mn–Mn pairs at 4.60 Å and in all at 5.60 Å. The real crystal's pattern can be another.", "Spin–orbit coupling is added to the collinear state by second variation. In r²SCAN the spin moments within atomic spheres are Mn ±2.81 μB.", "The easy axis is c. Spins at right angles to it, along a, cost 0.99 meV per magnetic atom more, so K = 2.35 MJ/m³, to within about 0.18 from the k-points and how they are summed.", "In meV per magnetic atom, the energy along a less that along c is made of +0.80 from spin–orbit coupling in second variation with smearing, +0.15 from removing the smearing and +0.04 from the dipolar fields between the atoms (without a sample's shape). Half the change in each element's spin–orbit energy is Hf +0.72, Mn +0.26, Ru −0.05. That splits what two elements cause together equally between them, and would add up to the first part if second order were exact.", "Orbital moments are means over a site's atoms, projected on orthogonalised (Löwdin) atomic orbitals, in second variation, and positive where parallel to the atom's spin.", "The dipolar part is summed over the spin density of the run without spin–orbit coupling. It leaves out each atom's field on itself, taking an atom to be all the points that lie nearest to it.", "In its projected form, r²SCAN sees the spin density only along the direction that is being tested, so a tilt of the spins away from that direction has no exchange field.", "The finest k-mesh has 6,912 points. The directions' energies are summed on it by tetrahedra, which have no smearing but converge more slowly with the k-mesh. The density, the spin and orbital moments and the elements' shares have a Gaussian smearing of 0.1 eV. The PAW data and the cutoff, of 528 eV, are the defaults of the DFT code.", "The remaining notes are on the crystal's structure and ground state.", "Against the structure on which the magnetic orders were first compared, the lowest one's relaxation strains the crystal by up to 1.5%."]}, "run_times": {"this_property": ["r²SCAN single point (8 atoms, 256 k-points, spin-polarised): 20 s on 4 vCPUs (Intel Xeon).", "NumPy and SciPy, dipolar sum over the spin density: 4 s on 4 vCPUs (Intel Xeon).", "r²SCAN single point with force-theorem magnetic anisotropy, continued from the converged state, 2 runs (8 atoms, 256 k-points, spin-polarised): 2.6 min (2,048-point k-mesh for the non-self-consistent bands) and 5.5 min (6,912-point k-mesh for the non-self-consistent bands) on 4 vCPUs (Intel Xeon).", "Together these used 34 vCPU-minutes."]}}